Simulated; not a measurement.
{"formula": "V6Zn2C", "space_group": "P-62m", "property": "optical response and colour of a metal", "method": {"name": "r²SCAN", "program": "dft", "known_error": "In our tests on 21 metals, its reflectance near 633 nm missed the measured one by 4 percentage points in the median, but by 19 to 28 in copper, TiN and AuAl₂, and in an earlier test by 38 in VN."}, "notes": ["The spectrum is that of independent particles, without local fields or spin–orbit coupling. The free electrons' damping isn't calculated, but taken as 0.1 eV. The transitions between bands are smeared by 0.1 eV, and their lifetimes, which would smooth peaks and dips, are left out.", "A reflectance is a flat surface's at normal incidence, and the colour is that of its mirror reflection in daylight. They and ε are means over polarisations. The film is free-standing and has that mean ε, and the sunlight is AM1.5G. The sphere is far smaller than the wavelength, and a value for a range is a mean over photon energy. The dip is the lowest clear local minimum from 390 to 750 nm, and its place is only rough.", "The lowest plasmon is taken as the first energy at which ε₁ rises through zero with an ε₂ under 2, or under 5 if that zero is sharp. The strongest peak of energy loss can lie far higher. Over 8 eV ε₁ often grazes zero, so the plasmon can be many eV wide, and another zero could have counted. Its energy hasn't been tested against measurement."], "structure": {"cell": {"a": 6.576, "c": 2.994}, "sites": [["V", "3f", 0.2365, 0, 0], ["V", "3g", 0.6506, 0, 0.5], ["Zn", "2c", "1/3", "2/3", 0], ["C", "1b", 0, 0, 0.5]], "relaxed_in": "r²SCAN", "starting_structure": "a calculated one from the Alexandria database"}, "values": {"unscreened_plasma_energy_of_free_electrons_eV": 2.84, "least_unscreened_plasma_energy_over_polarisations_eV": 2.2, "polarisation_of_plasmon_and_onset": "along c", "lowest_plasmon_eV": 15.13, "interband_onset_eV": null, "reflectance_percent": {"450 nm": 57, "550 nm": 55, "633 nm": 59, "650 nm": 59}, "permittivity_at_633_nm": {"ε1": 1.2, "ε2": 28}, "dip_in_reflectance": {"wavelength_nm": 510, "reflectance_percent": 54}, "interband_ε2": {"0.5 eV": 51, "0.75 eV": 46, "1 eV": 43, "1.25 eV": 42, "1.5 eV": 37, "2 eV": 27, "3 eV": 21, "5 eV": 7.9}, "colour_CIELAB": {"L*": 80, "a*": 3, "b*": 0, "C*": 3}, "sunlight_absorbed_by_an_opaque_piece_percent": 40, "daylight_through_a_10_nm_film_percent": 18, "width_of_hyperbolic_range_eV": 0.0, "absorption_of_a_small_sphere_in_water_um2_per_um3": {"400 to 700 nm": 11, "700 to 1350 nm": 3.5}, "mean_interband_ε2_from_800_to_2500_nm": 43}, "ground_state": {"method": "r²SCAN", "program": "dft", "energy_above_hull_meV_per_atom": 71, "magnetic_order": "none"}, "notes_on_the_results": {"notes": ["The free electrons' plasma energy is 2.84 eV (2.2 across c and 3.8 along c). The plasmon is given for light polarised along c, where the crystal conducts best. That polarisation's ε₁ first rises through zero at 0.55 eV, but with an ε₂ of 49 that is too damped to count as a plasmon. The lowest zero that is sharp, or has little loss, is the plasmon at 15.13 eV.", "Up to 8 eV, the mean ε₂ of the transitions between bands has a local peak of 7.9 at 7.2 eV. For light polarised along c, the ε₂ of the transitions between bands is already over 1 at 0.3 eV, the lowest energy that is looked at, so no onset is given. A clear window, in which it stays under 1 just above the plasmon, is looked for only where the plasmon lies under 5 eV.", "At 633 nm, by axis, ε is 4.8 + 29i across c and −6.0 + 26i along c. Depending on the polarisation, it reflects 57% across c and 62% along c, a contrast of 5 points.", "The absorption of a small sphere of it in water has no strong, clear peak between 0.5 and 5 eV, but rises to 69 μm² per μm³ by 5 eV. The sphere's plasmon needs ε₁ near −3.5 and a small ε₂.", "From 1.58 eV to 2.55 eV, ε₁ is negative for one polarisation and positive for another, and that is the widest of several such stretches. But to count as hyperbolic it has to be larger in size than ε₂ in both, and no such range is 0.05 eV wide. Within that stretch it comes nearest at 1.80 eV, where ε is 6.4 + 29i across c and −7.8 + 33i along c."]}, "run_times": {"this_property": ["r²SCAN single point with independent-particle optics (9 atoms, 735 k-points, 121 bands, k·p interpolation between the k-points): 1.7 min on 4 vCPUs (AMD EPYC)."]}}